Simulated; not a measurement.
{"formula": "Cd2ScPaO6", "space_group": "R3", "property": "orbital make-up of the electronic states", "method": {"name": "r²SCAN, with Löwdin's projections of the states", "program": "our DFT code", "known_error": "In our tests on 61 crystals, our DFT code and VASP agreed within 0.05 eV on a centre and 1 point on a share nine times in ten, but another choice of orbitals often changes a share by 10 to 60% of itself, and typically moves a centre by 0.1 eV, or by 0.3 for an early metal's d and 0.7 for a metal's p."}, "notes": ["Our DFT code projects the states on free atoms' orbitals, made orthogonal by Löwdin's method, and our own script averages over energy, so counts and shares are approximate.", "A shell's centre is the mean energy of the middle 80% of its filled states, over all its element's atoms, and its marks are the means around their 10% and 90% points. Its count includes its share of the bonds, so a formally empty shell has one too.", "What a shell has below the lowest energy that is counted, as in the 2s bands of N, O and F, is left out, so its count can be short.", "In our tests against measurement (in arXiv:1505.05245 and arXiv:2007.11150), r²SCAN put the d states of Zn and Cd 1.6 to 3.2 eV too high.", "Energies are from the valence-band top, and states are counted down to −12 eV, or −17 for Cd 4d. A shell may have gaps between its marks, so its centre is a mean and needn't be a level. Weight in a distant band can pull a mark far out, and the centre too.", "In reality the 5f states of Pa are much changed by spin–orbit coupling and by correlation, which are left out, so their figures are only a rough guide.", "The shares of the highest filled and the lowest empty state are means over any states that are degenerate with them. Those within 0.3 eV can differ, since a flatter band nearby can outweigh that state.", "The d shells of Sc and Pa are wide enough to take in part of the neighbours' states, so their weight in the filled states can be too high.", "The remaining notes are on the crystal's structure and ground state.", "Few compounds of Pa have been made, so a missing competing phase is likelier than usual.", "Where empty 5f levels set the gap, that in r²SCAN can be far narrower than a hybrid functional's, and we haven't tested it against measurement."], "caution": "Some of these results are doubtful; see the notes after them.", "structure": {"cell": {"a": 5.637, "c": 14.814}, "sites": [["Cd", "3a", 0, 0, 0], ["Cd", "3a", 0, 0, 0.5003], ["Sc", "3a", 0, 0, 0.2207], ["Pa", "3a", 0, 0, 0.7204], ["O", "9b", 0.0532, 0.3446, 0.2926], ["O", "9b", 0.0568, 0.7005, 0.7946]], "relaxed_in": "r²SCAN", "starting_structure": "a calculated one from the Alexandria database"}, "values": {"filled_shells": {"Cd 4d": {"electrons_per_atom": 9.9, "centre_eV": -6.41, "lower_mark_eV": -6.7, "upper_mark_eV": -5.1}, "Sc 3d": {"electrons_per_atom": 1.2, "centre_eV": -2.36, "lower_mark_eV": -4.1, "upper_mark_eV": -0.8}, "Pa 6d": {"electrons_per_atom": 1.7, "centre_eV": -3.05, "lower_mark_eV": -4.9, "upper_mark_eV": -1.4}, "Pa 5f": {"electrons_per_atom": 1.5, "centre_eV": -1.53, "lower_mark_eV": -3.1, "upper_mark_eV": -0.5}, "O 2p": {"electrons_per_atom": 4.9, "centre_eV": -1.75, "lower_mark_eV": -3.9, "upper_mark_eV": -0.3}}, "shares_within_0.3_eV_of_the_valence_band_top_percent": {"O 2p": 87, "Cd 4d": 5, "Pa 5f": 3, "Sc 3d": 1, "Pa 6d": 1, "the rest": 5}, "shares_within_0.3_eV_of_the_conduction_band_bottom_percent": {"O 2p": 12, "Pa 5f": 6, "the rest": 82}, "shares_of_the_highest_filled_state_percent": {"O 2p": 87, "Cd 4d": 4, "Pa 5f": 2, "Sc 3d": 2, "the rest": 5}, "shares_of_the_lowest_empty_state_percent": {"O 2p": 12, "the rest": 86}}, "ground_state": {"method": "r²SCAN", "program": "our DFT code", "energy_above_hull_meV_per_atom": 51, "magnetic_order": "none"}, "notes_on_the_results": {"notes": ["The rest of the states lies in shells that aren't named, such as most elements' outer s, or in no orbital, as between the atoms. At the conduction-band bottom it is so large that the named shells are a poor description. Most metals' empty p shells aren't projected on, so their neighbours' counts and shares take in part of that weight."]}, "run_times": {"this_property": ["Our DFT code, r²SCAN single point with density of states (10 atoms, 6×6×6 k-mesh, 12×12×12 k-mesh for the density of states): 42 s on 16 vCPUs (Intel Xeon)."]}}